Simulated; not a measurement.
{"formula": "Sm2OS2", "space_group": "P2_1/c", "property": "surface energy and band edges", "of": {"face": "(1 0 0)", "termination": "S, with Sm at 0.50 Å beneath it as cut"}, "method": {"name": "r²SCAN on a slab, with HSE06 for the band edges that are marked so", "program": "our DFT code", "known_error": "In our tests on ten faces, ionisation energies were on average 0.4 eV off in HSE06 and 0.8 in r²SCAN, and up to 1.1 and 1.7 too low (MgO), and seven faces' affinities 0.3 and 0.4 eV off on average, and up to 0.9 and 1.2; the surface energy is untested."}, "notes": ["The band edges are the crystal's own, and leave out the face's states in the gap.", "The cut breaks 16.2 Sm–S (2.82 to 2.91 Å) bonds per nm², for the two new faces together.", "The band edges leave out the 4f levels of Sm, which may really lie in the gap and set the ionisation energy or the affinity.", "The slab is bare and stoichiometric. A learned potential (PET-OMat) chose its cut and starting positions, from which r²SCAN relaxed it, with its middle held. A reconstruction may have been missed.", "The remaining notes are on the crystal's structure and ground state.", "Sm is calculated as trivalent, with its 4f electrons held in the core, so their moment and levels are left out. Its PAW file is pslibrary's, regenerated with an added f projector that was set by agreement with VASP.", "Sm's empty 4f level may really lie below the conduction band, and narrow the gap.", "The gap in r²SCAN is usually too narrow, unless a real 4f level lies inside it."], "caution": "The crystal's structure or ground state is in some doubt; see the notes after the results.", "structure": {"cell": {"a": 8.442, "b": 7.071, "c": 6.998, "beta": 99.01}, "sites": [["Sm", "4e", 0.079, 0.1389, 0.3173], ["Sm", "4e", 0.362, 0.5549, 0.249], ["O", "4e", 0.117, 0.0875, 0.6493], ["S", "4e", 0.1777, 0.6401, 0.5681], ["S", "4e", 0.4224, 0.2237, 0.4706]], "relaxed_in": "r²SCAN", "starting_structure": "a calculated one from the Materials Project", "slab": {"atoms": 60, "thickness_A": 25.0, "surface_cell": {"a": 7.0, "b": 7.07, "gamma": 90.0}}}, "values": {"surface_energy_J_per_m2": 0.9, "ionisation_energy_eV": 5.16, "electron_affinity_eV": 2.39, "ionisation_energy_hse06_eV": 5.52, "electron_affinity_hse06_eV": 2.15, "gap_at_face_eV": 2.38, "filled_surface_states_above_valence_top_eV": 0.39, "tensile_surface_stress_averaged_over_directions_N_per_m": 0.8, "outer_atoms_move_out_from_slab_middle_A": {"S": -0.05}}, "ground_state": {"method": "r²SCAN", "program": "our DFT code", "energy_above_hull_meV_per_atom": 4, "magnetic_order_without_4f_moments": "none"}, "notes_on_the_results": {"notes": ["The remaining notes are on the crystal's structure and ground state.", "Learned potentials relaxed some other structures of this formula and put them higher, and DFT didn't calculate them, so one may still be lower."]}, "run_times": {"this_property": ["The learned potential PET-OMat, first guess at the structure, which DFT may not use (20 atoms): 12 s on 4 vCPUs (AMD EPYC).", "The learned potential PET-OMat, screening and relaxations of candidate slabs, 4 runs: from 75 s (at most 128 atoms, 1 face) to 6.4 min (at most 128 atoms, 16 faces) on 16 vCPUs (AMD EPYC), summing to 13 min.", "Our DFT code, r²SCAN relaxation in a fixed cell, 6 runs (cell with vacuum): from 24 s (60 atoms, 9 k-points, 4 steps) to 69 s (120 atoms, 3 k-points, 7 steps) on 16 vCPUs (AMD EPYC), summing to 3.7 min.", "Our DFT code, r²SCAN single point, 8 runs (cell with vacuum): from 12 s (40 atoms, 9 k-points) to 66 s (120 atoms, 6 k-points) on 16 vCPUs (AMD EPYC), summing to 3.4 min.", "Our DFT code, r²SCAN single point, 4 runs: from 11 s (20 atoms, 3×3×3 k-mesh) to 24 s (40 atoms, 4 k-points, cell with vacuum) on 4 vCPUs (AMD EPYC), summing to 63 s.", "Our DFT code, r²SCAN single point with band energies, 3 runs (cell with vacuum): from 41 s (60 atoms, 9 k-points, bands at 16 k-points) to 2.8 min (120 atoms, 6 k-points, bands at 14 k-points) on 16 vCPUs (AMD EPYC), summing to 4.4 min.", "Our DFT code, r²SCAN single point with band energies, 2 runs (20 atoms, bands at 1 k-point): 10 s (3×3×3 k-mesh) and 11 s (24 k-points) on 4 vCPUs (AMD EPYC).", "Our DFT code, HSE06 single point with band energies (20 atoms, 24 k-points, bands at 2 k-points): 3.9 min on 16 vCPUs (AMD EPYC).", "Our DFT code, HSE06 single point (80 atoms, 2 k-points, cell with vacuum): 65 min on 32 vCPUs (AMD EPYC).", "Our DFT code, HSE06 single point, 2 runs (40 atoms, 4 k-points, cell with vacuum): 9.8 to 12 min each on 16 vCPUs (AMD EPYC).", "Together these used 48 vCPU-hours.", "These runs were for 3 cuts of its faces together."]}}